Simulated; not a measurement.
{"property": "formation energy and charge levels of a defect in a 2D semiconductor or insulator", "host": "monolayer MoSi₂N₄ (MoSi₂N₄ type (α₁))", "formula": "MoSi2N4", "defect": "Sb on a site of Si", "symbol": "Sb_Si", "series": ["Atoms on a site of Si, in monolayer MoSi₂N₄, with what is put in changing", "Monolayers with Sb on the site of a cation, with the host changing"], "method": "Plane-wave PAW DFT in our DFT code, on a free-standing monolayer that repeats only in its plane, with no symmetry and no vibrations. r²SCAN+rVV10 made 66 rough relaxations in a cell of 112 sites at one k-point, from different sites, remade bonds, random moves and net spins, and from the lowest neutral shapes among 120 relaxations in the learned potential PET-MAD and in another. r²SCAN+rVV10 relaxed the lowest few at each charge in the main cell of 252 sites at Γ, and HSE06, which has no dispersion here, relaxed the lowest few of those, and each charge's shape at the next. r²SCAN+rVV10 also tried HSE06's lowest. rev-vdW-DF2 relaxed only r²SCAN+rVV10's lowest, or failing that HSE06's. Each of these three functionals has its own lattice, which is held. Forces were brought under 0.025 eV/Å. The charges from −2 to +2 were tried. The screened hybrid is a single point on HSE06's structure. It is r²SCAN with a share of exact exchange that follows the sheet's calculated screening, from 10% at short range to 100% at long range. Spin–orbit coupling is only in the values that name it, which are single points with any moment along the normal. Each listed charge's lowest state in the main cell was tested by our DFT code's search for lower electronic states. A charged cell is corrected to a lone defect by our own form of the dielectric-slab correction (after Komsa and others, Phys. Rev. X 4, 031044), with r²SCAN+rVV10's static polarisabilities and the far atoms' potentials.", "lab_check_and_known_error": "This kind missed its lab check for levels, sites and ionisation energies, and passed it for the type of doping. The levels were measured by tunnelling in Mo and W dichalcogenides on substrates, while these sheets are free, and are themselves uncertain by 0.1 to 0.35 eV. With spin–orbit shifts added, HSE06's one-electron levels missed 21 measured depths by 0.30 eV on average (14% of the gap, against a mark of 10%), mostly by being shallower, and ordered 87% of clearly different pairs rightly. Its charge transition levels missed 12 by 0.29 eV (15%), the screened hybrid's by 0.27 (14%), and both ordered only 55% rightly. HSE06 had the measured type of doping in 24 of 26 cases, and the site, shape or spin in 10 of 14, some of them measured on thicker crystals, and two hosts' ionisation energies missed by 3% on average. Before doubtful measurements were set aside those were 25 of 29, 10 of 15 and, for three hosts, 6%. No formation energy was checked against a measurement. In r²SCAN+rVV10, and mostly in Mo and W dichalcogenides, a cell about twice as large moved formation energies and levels by 0.02 eV on average (under 1% of the mean energy or gap), though a shallow carrier's can move by 0.2. In that functional VASP repeated 49 formation energies to 0.02 eV on average (0.7% of their mean size), and 99 levels to under 0.01 eV (0.3% of the gap). In 59 cases from across this kind, a search with three times the starts found an HSE06 state that was over 0.1 eV lower (4% of a typical gap) at 10 of 195 charges, by up to 0.85 eV, though at none in a Mo or W dichalcogenide.", "definitions": "A defect counts as named while its guests stay near their sites and no other atom leaves its own by most of a bond. Other defects of the same atoms, such as swaps, weren't searched in full. Charge transition levels are thermodynamic, between the lowest shapes and spins found at each charge, and include the weakly screened energy of charging a sheet in vacuum. Of the band gaps, only the screened hybrid's and G₀W₀'s have that energy too, so a level just beyond another method's edge (a negative depth) can be inside a free sheet's gap. The screened hybrid's depths can be a few tenths of an eV too large, as its gap is mostly wider than G₀W₀'s and lacks spin–orbit coupling. A substrate or a dielectric would narrow the gap, and make donors and acceptors shallower. A carrier spreads over the cell if its mean weight on the outer half of the atoms is over 60% of that on all. A charge that is only such a carrier isn't counted, and a method that doesn't hold a charge has no value for its levels. A defect that is positive at mid-gap acts as a donor, and one that is negative as an acceptor, while a neutral one may still be a deep trap. There two charges are given where a level lies within 0.1 eV, and a neutral defect's spread carrier counts as given up. The screening length is 2π times the in-plane polarisability. One-electron levels are Kohn–Sham eigenvalues above that method's valence band, aligned by the far atoms with no charge correction. They're among the ten bands on either side of the last filled one, less those that spread over the cell. Without spin or spin–orbit coupling each holds two electrons. HSE06's solid reservoirs have r²SCAN+rVV10's cells, which are scaled to its own minimum unless they hold layers, chains or molecules. In a limit that is rich in one of the host's elements, the monolayer sets the other's, and no further compound is considered. A method in which the monolayer is unstable against its elements has no such limits. Heights count from the bent sheet, and nearest atoms are in Å from the defect's middle, with z along the normal. Moments are Hirshfeld's. A small v is a vacancy.", "notes": ["At the charge +2, r²SCAN+rVV10 didn't hold a further hole at the defect.", "At the charge -2, r²SCAN+rVV10 didn't hold a further electron at the defect."], "host_values": {"lattice_constants_Å": {"HSE06": [2.883], "r²SCAN+rVV10": [2.89], "rev-vdW-DF2": [2.903]}, "bonds_in_HSE06_Å": {"Si–N": [1.73, 1.74], "Mo–N": [2.07]}, "band_gap_eV": {"HSE06": 2.28, "screened hybrid": 2.85, "r²SCAN+rVV10": 1.9, "rev-vdW-DF2": 1.77, "r²SCAN+rVV10 with spin–orbit coupling": 1.9, "G₀W₀ from r²SCAN, on HSE06's structure": 2.65}, "valence_band_from_the_vacuum_eV": {"HSE06": -5.79, "screened hybrid": -6.03, "r²SCAN+rVV10": -5.47, "rev-vdW-DF2": -5.58, "r²SCAN+rVV10 with spin–orbit coupling": -5.47}, "static_screening_length_in_r²SCAN+rVV10_Å": 49.4, "formation_energy_eV_per_formula_unit": {"HSE06": -7.01, "r²SCAN+rVV10": -7.9, "rev-vdW-DF2": -7.17}}, "formation_energy_when_neutral_eV": {"from solid Sb (R-3m) and diamond-structure Si": {"HSE06": 4.6, "r²SCAN+rVV10": 4.36, "rev-vdW-DF2": 4.1}}, "charge_with_the_Fermi_level_at_mid_gap": {"HSE06": "-1", "screened hybrid": "-1", "r²SCAN+rVV10": "-1", "rev-vdW-DF2": "-1"}, "charges_stable_within_the_gap": {"HSE06": [0, -1], "screened hybrid": [1, 0, -1]}, "charge_transition_levels": [{"transition": "(+1/0)", "from_the_vacuum_eV": {"HSE06": -5.93, "screened hybrid": -5.84, "r²SCAN+rVV10": -5.65, "rev-vdW-DF2": -5.74, "r²SCAN+rVV10 with spin–orbit coupling": -5.65}, "above_the_valence_band_eV": {"HSE06": -0.13, "screened hybrid": 0.18, "r²SCAN+rVV10": -0.18, "rev-vdW-DF2": -0.16, "r²SCAN+rVV10 with spin–orbit coupling": -0.17}, "below_the_conduction_band_eV": {"HSE06": 2.41, "screened hybrid": 2.67, "r²SCAN+rVV10": 2.08, "rev-vdW-DF2": 1.93, "r²SCAN+rVV10 with spin–orbit coupling": 2.08}}, {"transition": "(0/-1)", "from_the_vacuum_eV": {"HSE06": -4.9, "screened hybrid": -4.85, "r²SCAN+rVV10": -4.77, "rev-vdW-DF2": -4.9, "r²SCAN+rVV10 with spin–orbit coupling": -4.77}, "above_the_valence_band_eV": {"HSE06": 0.9, "screened hybrid": 1.17, "r²SCAN+rVV10": 0.7, "rev-vdW-DF2": 0.68, "r²SCAN+rVV10 with spin–orbit coupling": 0.7}, "below_the_conduction_band_eV": {"HSE06": 1.39, "screened hybrid": 1.68, "r²SCAN+rVV10": 1.2, "rev-vdW-DF2": 1.09, "r²SCAN+rVV10 with spin–orbit coupling": 1.2}}], "agreement_of_the_methods": "HSE06, r²SCAN+rVV10 and rev-vdW-DF2 agree on the sign of the formation energy from the elements, and span 0.50 eV, or 11% of the largest. HSE06, screened hybrid, r²SCAN+rVV10 and rev-vdW-DF2 agree on its charge at mid-gap. From the vacuum, the 4 functionals' (+1/0) levels span 0.28 eV, or 12% of HSE06's gap. From the vacuum, the 4 functionals' (0/-1) levels span 0.13 eV, or 6% of HSE06's gap.", "states": [{"charge": 1, "method": "HSE06", "net_spin_μB": 0, "structure": "One Sb lies 1.67 Å outwards from a site of Si, with 3 N at 2.06 Å. From it, that site's other neighbours are 1 N at 3.56 Å.", "Bader_charges_e": ["Sb +1.82"], "one_electron_levels_in_the_gap_eV": {"HSE06": ["0.39: empty, 51% on Mo, 43% on N, 5% on Si"], "r²SCAN+rVV10 with spin–orbit coupling": ["0.17 (×2): empty"]}, "charge_correction_eV": 1.19, "nearest_atoms": ["Sb 0.00 0.00 4.64", "N 0.00 1.76 3.57", "N -1.52 -0.88 3.57", "N 1.52 -0.88 3.57", "N 0.00 0.00 1.08", "Si -1.43 2.49 2.97", "Si 1.44 -2.48 2.97", "Si 2.87 -0.01 2.97", "Si 1.43 2.49 2.97", "Si -2.87 -0.01 2.97", "Si -1.44 -2.48 2.97"]}, {"charge": 0, "method": "HSE06", "net_spin_μB": 1, "structure": "One Sb lies 1.65 Å outwards from a site of Si, with 3 N at 2.05 Å. From it, that site's other neighbours are 1 N at 3.51 Å.", "largest_moments_μB": ["N 0.31", "Mo 0.07", "Mo 0.07", "Mo 0.07"], "Bader_charges_e": ["Sb +1.79"], "one_electron_levels_in_the_gap_eV": {"HSE06": ["0.78: down, empty, 52% on N, 44% on Mo"], "r²SCAN+rVV10 with spin–orbit coupling": ["0.36: empty"]}, "nearest_atoms": ["Sb 0.00 0.00 4.62", "N 0.00 0.00 1.11", "N 0.00 1.76 3.58", "N 1.53 -0.88 3.58", "N -1.53 -0.88 3.58", "Si -1.43 2.49 2.97", "Si 1.44 -2.48 2.97", "Si 1.43 2.49 2.97", "Si -1.44 -2.48 2.97", "Si 2.87 -0.01 2.97", "Si -2.87 -0.01 2.97"]}, {"charge": -1, "method": "HSE06", "net_spin_μB": 0, "structure": "One Sb lies 1.62 Å outwards from a site of Si, with 3 N at 2.04 Å. From it, that site's other neighbours are 1 N at 3.44 Å.", "Bader_charges_e": ["Sb +1.76"], "one_electron_levels_in_the_gap_eV": {"HSE06": ["0.36: filled, 49% on Mo, 46% on N, 5% on Si"], "r²SCAN+rVV10 with spin–orbit coupling": ["0.36 (×2): filled"]}, "charge_correction_eV": 1.03, "nearest_atoms": ["Sb 0.00 0.00 4.60", "N 0.00 0.00 1.16", "N 1.54 -0.89 3.60", "N 0.00 1.78 3.60", "N -1.55 -0.89 3.60", "Si -1.43 2.49 2.97", "Si 1.44 -2.48 2.97", "Si 2.87 -0.01 2.97", "Si 1.43 2.49 2.97", "Si -2.87 -0.01 2.97", "Si -1.44 -2.48 2.97"]}], "lowest_neutral_shapes_of_the_search": [{"method": "r²SCAN+rVV10, roughly, in the small cell", "above_the_lowest_eV": 0.0, "net_spin_μB": 1, "structure": "One Sb lies 1.65 Å outwards from a site of Si, with 3 N at 2.06 Å. From it, that site's other neighbours are 1 N at 3.51 Å."}, {"method": "r²SCAN+rVV10, roughly, in the small cell", "above_the_lowest_eV": 2.21, "net_spin_μB": 1, "structure": "One Sb lies 0.75 Å outwards from a site of Si, with 4 N at 1.97 (×3) and 2.41 Å."}], "run_times": ["r²SCAN+rVV10 single point in our DFT code (112 atoms): 21 s on 4 vCPUs (AMD EPYC).", "r²SCAN+rVV10 rough relaxations of the search, up to eight in turn, in our DFT code, 14 runs (112 atoms): 31 to 15,090 s each on 4 vCPUs (AMD EPYC 9755).", "relaxations with a learned potential, and not DFT (112 atoms): 5 s on one shared H100.", "relaxations with the learned potential PET-MAD, and not DFT (112 atoms): 248 s on 16 vCPUs (AMD EPYC).", "r²SCAN+rVV10 single point in our DFT code, 5 runs (252 atoms): 46 to 209 s each on 16 vCPUs (AMD EPYC, Intel Xeon 6975P-C).", "r²SCAN+rVV10 relaxation in our DFT code, 5 runs (252 atoms): 129 to 3,129 s each on 16 vCPUs (Intel Xeon 6975P-C).", "HSE06 single point in our DFT code (252 atoms): 15 s on one H200.", "HSE06 relaxation in our DFT code, 3 runs (252 atoms): 23 s each on one H100.", "HSE06 search for a lower electronic state in our DFT code, 3 runs (252 atoms): 60 to 110 s each on one H100.", "r²SCAN+rVV10 search for a lower electronic state in our DFT code, 3 runs (252 atoms): 447 to 876 s each on 16 vCPUs (AMD EPYC 9755, Intel Xeon 6975P-C).", "screened hybrid single point in our DFT code (252 atoms): 31 s on one H200.", "screened hybrid single point with a search for a lower electronic state in our DFT code, 3 runs (252 atoms): 58 to 137 s each on one H100.", "rev-vdW-DF2 single point in our DFT code (252 atoms): 52 s on 16 vCPUs (AMD EPYC).", "rev-vdW-DF2 relaxation with a search for a lower electronic state in our DFT code, 3 runs (252 atoms): 157 to 384 s each on 16 vCPUs (Intel Xeon 6975P-C).", "r²SCAN+rVV10 spin–orbit single point in our DFT code (252 atoms): 25 s on one H200.", "r²SCAN+rVV10 spin–orbit single point with a search for a lower electronic state in our DFT code, 3 runs (252 atoms): 28 to 48 s each on one H100."]}